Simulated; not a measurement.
{"formula": "VMoCo6", "space_group": "P-6m2", "property": "optical response and colour of a metal", "method": {"name": "r²SCAN", "program": "dft", "known_error": "In our tests on 21 metals, its reflectance near 633 nm missed the measured one by 4 percentage points in the median, but by 19 to 28 in copper, TiN and AuAl₂, and in an earlier test by 38 in VN."}, "notes": ["The spectrum is that of independent particles, without local fields or spin–orbit coupling. The free electrons' damping isn't calculated, but taken as 0.1 eV. The transitions between bands are smeared by 0.1 eV, and their lifetimes, which would smooth peaks and dips, are left out.", "A reflectance is a flat surface's at normal incidence, and the colour is that of its mirror reflection in daylight. They and ε are means over polarisations. The film is free-standing and has that mean ε, and the sunlight is AM1.5G. The sphere is far smaller than the wavelength, and a value for a range is a mean over photon energy.", "These are the figures of the magnetic order that is given, and can change much with that order. The plasma energy and colour can be far off if the moments are false.", "The lowest plasmon is taken as the first energy at which ε₁ rises through zero with an ε₂ under 2, or under 5 if that zero is sharp. The strongest peak of energy loss can lie far higher. Over 8 eV ε₁ often grazes zero, so the plasmon can be many eV wide, and another zero could have counted. Its energy hasn't been tested against measurement.", "The remaining notes are on the crystal's structure and ground state.", "r²SCAN puts the magnetic metals Cr, Fe and Co too low in energy beside many of their compounds, so one that has been made can seem unstable, most of all where that element is among its competing phases.", "r²SCAN can give a metal moments that are too large, or that the real one lacks, and can choose the wrong order."], "values": {"unscreened_plasma_energy_of_free_electrons_eV": 2.91, "least_unscreened_plasma_energy_over_polarisations_eV": 2.69, "polarisation_of_plasmon_and_onset": "along c", "lowest_plasmon_eV": 12.03, "interband_onset_eV": null, "reflectance_percent": {"450 nm": 71, "550 nm": 71, "633 nm": 70, "650 nm": 70}, "permittivity_at_633_nm": {"ε1": 1.7, "ε2": 64}, "interband_ε2": {"0.5 eV": 51, "0.75 eV": 46, "1 eV": 53, "1.25 eV": 55, "1.5 eV": 61, "2 eV": 62, "3 eV": 28, "5 eV": 7.5}, "colour_CIELAB": {"L*": 87, "a*": 0, "b*": 0, "C*": 0}, "sunlight_absorbed_by_an_opaque_piece_percent": 32, "daylight_through_a_10_nm_film_percent": 6, "width_of_hyperbolic_range_eV": 0.0, "absorption_of_a_small_sphere_in_water_um2_per_um3": {"400 to 700 nm": 5.8, "700 to 1350 nm": 1.8}, "mean_interband_ε2_from_800_to_2500_nm": 52}, "structure": {"cell": {"a": 5.024, "c": 4.037}, "sites": [["V", "1a", 0, 0, 0], ["Mo", "1d", "1/3", "2/3", 0.5], ["Co", "3j", 0.5047, 0.4953, 0], ["Co", "3k", 0.8306, 0.1694, 0.5]], "relaxed_in": "r²SCAN", "starting_structure": "a guess, made by putting other elements into a structure that a learned potential had relaxed, and scaling its cell"}, "ground_state": {"method": "r²SCAN", "program": "dft", "energy_above_hull_meV_per_atom": 92, "magnetic_order": "ferrimagnetic"}, "notes_on_the_results": {"notes": ["The free electrons' plasma energy is 2.91 eV (2.7 across c and 3.3 along c). The plasmon is given for light polarised along c, where the crystal conducts best. That polarisation's ε₁ first rises through zero at 0.45 eV, but with an ε₂ of 50 that is too damped to count as a plasmon. The lowest zero that is sharp, or has little loss, is the plasmon at 12.03 eV.", "Up to 8 eV, the mean ε₂ of the transitions between bands has local peaks of 67 at 1.8 eV and 4.9 at 7.4 eV. For light polarised along c, the ε₂ of the transitions between bands is already over 1 at 0.3 eV, the lowest energy that is looked at, so no onset is given. A clear window, in which it stays under 1 just above the plasmon, is looked for only where the plasmon lies under 5 eV.", "At 633 nm, by axis, ε is 4.5 + 68i across c and −4.0 + 56i along c.", "The absorption of a small sphere of it in water has no strong, clear peak between 0.5 and 5 eV, but rises to 52 μm² per μm³ by 5 eV. The sphere's plasmon needs ε₁ near −3.5 and a small ε₂.", "From 1.88 eV to 2.03 eV, ε₁ is negative for one polarisation and positive for another, and that is the widest of several such stretches. But to count as hyperbolic it has to be larger in size than ε₂ in both, and no such range is 0.05 eV wide. Within that stretch it comes nearest at 1.96 eV, where ε is 4.4 + 68i across c and −4.0 + 56i along c."]}, "run_times": {"this_property": ["r²SCAN single point with independent-particle optics (8 atoms, 1,200 k-points, 136 bands, k·p interpolation between the k-points, spin-polarised): 5.3 min on 4 vCPUs (Intel Xeon)."]}}